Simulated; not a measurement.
{"title": "H(g) + H* → H₂(g), at a surface Ge atom on H-covered Ge(001)-2×1", "sort": "abstraction by a radical", "process": "epitaxy on Ge from the vapour, or its doping, pretreatment or contamination", "equation": "H(g) + H* → H₂(g)", "surface": "H-covered Ge(001)-2×1: rows of dimers, eight to a cell. Each dangling bond bears H. The site is a surface Ge atom. In the equation, * marks a group on the surface.", "molecules": ["atomic hydrogen"], "series": [{"series": "abstraction by a radical, as the crystal changes (reaction: H(g) + H* → H₂(g); face: (001)-2×1; cover of the other sites: H)", "what_changes": "the crystal", "here": "Ge, at a surface Ge atom"}, {"series": "abstraction by a radical, as the reaction changes (crystal: Ge; face: (001)-2×1; cover of the other sites: H; at a surface Ge atom)", "what_changes": "the reaction", "here": "H(g) + H* → H₂(g)"}, {"series": "abstraction by a radical, as the face changes (reaction: H(g) + H* → H₂(g); crystal: Ge; cover of the other sites: H; at a surface Ge atom)", "what_changes": "the face", "here": "(001)-2×1"}, {"series": "abstraction by a radical, as the site's atoms change (reaction: H(g) + H* → H₂(g); crystal: Ge; face: (001)-2×1; cover of the other sites: H)", "what_changes": "the site's atoms", "here": "at a surface Ge atom"}], "method": {"slab": "The slab has 7 atomic layers, and was built at the bulk's r²SCAN+rVV10 lattice constants. Its lowest two layers are held, as is the underside's ending of H. The top's reconstruction and cover were chosen, and weren't tested against others. For this record DFT relaxed all but the 64 held atoms of the slab's 160 (Ge₁₁₂H₄₈), in a periodic cell of 16.00 by 16.00 Å at 90° (2.56 nm²) that is 25 Å high.", "dft": "Plane-wave PAW DFT in our DFT code, with a cutoff of 510 eV (around which the plane waves fade out), the single k-point (0.25, 0.25), Gaussian smearing of 0.02 eV and a dipole correction. Each gas is one molecule in a box, at the same cutoff. Structures were converged on r²SCAN+rVV10's own forces, to 0.03 eV/Å unless a doubt says otherwise, by our optimiser, in which a learned potential only chooses the next point. Each energy is then a single point with a search for lower electronic states, magnetic ones included. The values in HSE06-D3(BJ), rev-vdW-DF2 and RPBE are such single points on r²SCAN+rVV10's structures, and not those methods' own minima or saddles. RPBE has no dispersion term, so can put a state that dispersion binds, as it does a large adsorbed molecule, far too high.", "search": "Paths were searched with the potential PET-MAD (PET-MAD-S 1.6, learned from r²SCAN without spin), with D3(BJ) added. From 1 choice of reacting atoms it relaxed 80 poses with the bonds half made, tried to climb from 16 of them to saddles, and drove the bonds from 10 other starts, and found 10 paths, repeats included. One of the lowest paths was then tried in DFT. A lower path, or another reaction altogether, may exist. Any barrier between the gas and the path's start wasn't searched for in DFT.", "clusters": "A value “on a cluster” is the slab's in HSE06-D3(BJ), plus the named method's less HSE06-D3(BJ)'s on H11Ge4, which is cut from each structure around the reacting atoms, with H on its 8 cut bonds. A gas is its own cluster. Those runs are our DFT code's, all-electron and scalar-relativistic, with the functionals in x2c-TZVPPall with added diffuse functions, and with no counterpoise correction. CCSD(T) is on restricted Hartree–Fock orbitals, with a frozen core and frozen natural orbitals, in x2c-TZVPPall, and MP2 adds the step to x2c-QZVPPall with diffuse functions, without extrapolating. Whatever the cluster leaves out, such as most of a molecule's binding by dispersion, stays the hybrid's. As a test of the cut, the change from r²SCAN+rVV10 to HSE06-D3(BJ) in the reaction energy differs by 0.02 eV between cluster and slab, or 1% of that value.", "zero_point_terms": "They are harmonic, from the vibrations of 7 atoms at and around the reacting bonds, with all the others held. Each is for r²SCAN+rVV10's own states, and needn't suit a method whose value is between others."}, "known_errors": ["This sort of step missed our check against measurements. Against 3 measured activation energies for an H atom to take hydrogen from silicon or diamond, with zero-point terms added and the lowest of our mechanisms for each, r²SCAN+rVV10 was off by 0.15 eV on average (131% of their mean size), and too low in each. Most of that error is diamond's, as silicon has almost no barrier.", "In 94 random steps of this kind, a second search with two to four times the tries found a path more than 0.1 eV lower, or one with no barrier, in 6, where barriers averaged 1.0 eV. Six slower ones hadn't ended, and neither search can find a mechanism that wasn't among its routes.", "On our structures, mostly of non-metals, VASP's single points repeated 133 of r²SCAN+rVV10's barriers to 0.008 eV on average (1% of their mean size), and 159 reaction energies to 0.012 eV (1%). A finer k-mesh moved such values by under 0.01 eV on average (under 1%), and by 0.17 eV at most.", "Energies are electronic ones, extrapolated to no smearing, with no zero-point, thermal or entropy terms and no spin–orbit coupling. They hold for this slab and coverage, and the slab's size wasn't varied for this case."], "reacting_bonds": {"site_and_mechanism": "the radical bonds to the H atom", "bonds_to_form": ["H161–H159"], "bonds_to_break": ["Ge11–H159"]}, "outcome": "No barrier was found along this path. DFT followed it downhill to the reacted state. It starts 0.03 eV below the reactants apart, with the gas's nearest atom 2.4 Å from one of the surface's.", "values": [{"quantity": "barrier from the path's start to its end", "definition": "No saddle was found, in r²SCAN+rVV10. The other methods didn't test that.", "eV": {"r²SCAN+rVV10": 0.0}}, {"quantity": "reaction energy", "definition": "The energy of the products apart less that of the reactants apart. It's negative where the step releases energy. The surface after was relaxed from this path's end, and may not be in its lowest form.", "eV": {"r²SCAN+rVV10": -1.49, "CCSD(T) on a cluster": -1.43, "HSE06-D3(BJ)": -1.4, "rev-vdW-DF2": -1.7, "RPBE": -1.62, "ωB97M-V on a cluster": -1.45}, "agreement": "The slab's 3 methods with dispersion agree on the sign, and span 0.30 eV, or 20% of r²SCAN+rVV10's value. RPBE, without dispersion, has the same sign as r²SCAN+rVV10.", "zero_point_term_to_add_eV": {"r²SCAN+rVV10": 0.07}}, {"quantity": "reaction energy before anything leaves", "definition": "The energy of the path's end less that of the reactants apart.", "eV": {"r²SCAN+rVV10": -1.51, "CCSD(T) on a cluster": -1.46, "HSE06-D3(BJ)": -1.44, "rev-vdW-DF2": -1.73, "RPBE": -1.62, "ωB97M-V on a cluster": -1.48}, "agreement": "The slab's 3 methods with dispersion agree on the sign, and span 0.29 eV, or 19% of r²SCAN+rVV10's value. RPBE, without dispersion, has the same sign as r²SCAN+rVV10.", "zero_point_term_to_add_eV": {"r²SCAN+rVV10": 0.11}}, {"quantity": "desorption energy of what leaves", "definition": "The energy of the products apart less that of the path's end. It includes the surface's relaxation afterwards, and no barrier to it was searched for.", "eV": {"r²SCAN+rVV10": 0.02, "CCSD(T) on a cluster": 0.03, "HSE06-D3(BJ)": 0.05, "rev-vdW-DF2": 0.04, "RPBE": 0.0, "ωB97M-V on a cluster": 0.03}, "agreement": "The slab's 3 methods with dispersion agree on the sign, and span 0.03 eV.", "zero_point_term_to_add_eV": {"r²SCAN+rVV10": -0.04}}], "states": {"about": "All of these are r²SCAN+rVV10's, unless a key names another method. An atom's number is its place in the cell, and a bonded neighbour is any atom within about 1.3 times the sum of the covalent radii, which at a saddle can be a mere contact. Energies count from the surface before the step, with any arriving gas far away. Stiff vibrations are the harmonic ones above 1300 cm⁻¹, of the atoms around the reacting bonds alone. Bader's charges are left out where their basins were doubtful, and on a slab with covalent bonds between like atoms, where their signs can mislead. Löwdin's are on another scale, and are too positive by the electrons that their orbitals miss, as their mean shows. Atoms' moments are Hirshfeld's. A slab's gap and edges are those of the whole thin slab at its k-points, surface states and underside included, so they aren't the material's own. Those points omit Γ, so they can overstate even the slab's gap, and serve only to compare states. Where a molecule has no bound empty level, its LUMO is a state of its box. The dipole is the whole cell's, and is positive where its positive end is on top.", "in_order": [{"state": "the surface before the step", "is": "a minimum", "lengths_Å": {"Ge11–H159": 1.54}, "stiff_vibrations_per_cm": [2048, 2054], "bonded_neighbours_Å": {"Ge11": "H159 1.54, Ge23 2.45, Ge27 2.45, Ge12 2.50", "H159": "Ge11 1.54"}, "loewdin_charges_e": {"Ge11": 0.1, "H159": -0.02, "mean of all atoms": 0.03}, "gap_eV": {"r²SCAN+rVV10": 1.78, "HSE06-D3(BJ)": 2.17}, "band_edges_from_the_vacuum_eV": {"r²SCAN+rVV10": {"highest_filled": -5.12, "lowest_empty": -3.34}, "HSE06-D3(BJ)": {"highest_filled": -5.29, "lowest_empty": -3.12}}, "dipole_e_Å": 0.2}, {"state": "the arriving gas", "is": "an atom of H", "bonded_neighbours_Å": {"H161": "none"}, "loewdin_charges_e": {"H161": 0.0, "mean of all atoms": 0.0}, "moments_muB": {"molecule": 1.0, "H161": 1.0}}, {"state": "the path's start", "is": "no minimum, but the point from which DFT's free relaxation began, as the potential's search placed it", "energy_eV": -0.03, "lengths_Å": {"H161–H159": 2.45, "Ge11–H159": 1.54}}, {"state": "the path's end", "is": "a minimum", "energy_eV": -1.51, "lengths_Å": {"H161–H159": 0.74, "Ge11–H159": 3.35}, "stiff_vibrations_per_cm": [2050, 4392], "bonded_neighbours_Å": {"Ge11": "Ge23 2.46, Ge27 2.46, Ge12 2.51", "H159": "H161 0.74", "H161": "H159 0.74"}, "loewdin_charges_e": {"Ge11": 0.02, "H159": 0.03, "H161": 0.05, "mean of all atoms": 0.03}, "moments_muB": {"cell": 1.0, "Ge11": 0.52}, "gap_eV": {"r²SCAN+rVV10": 0.88, "HSE06-D3(BJ)": 1.2}, "dipole_e_Å": 0.18}, {"state": "the surface after the step", "is": "a minimum", "stiff_vibrations_per_cm": [2049], "bonded_neighbours_Å": {"Ge11": "Ge23 2.46, Ge27 2.46, Ge12 2.52"}, "loewdin_charges_e": {"Ge11": 0.02, "mean of all atoms": 0.03}, "moments_muB": {"cell": 1.0, "Ge11": 0.54}, "gap_eV": {"r²SCAN+rVV10": 0.89, "HSE06-D3(BJ)": 1.22}, "band_edges_from_the_vacuum_eV": {"r²SCAN+rVV10": {"highest_filled": -4.99, "lowest_empty": -4.09}, "HSE06-D3(BJ)": {"highest_filled": -5.14, "lowest_empty": -3.92}}, "dipole_e_Å": 0.17}, {"state": "the leaving gas", "is": "a molecule of H₂", "lengths_Å": {"H161–H159": 0.74}, "stiff_vibrations_per_cm": [4427], "bonded_neighbours_Å": {"H159": "H161 0.74", "H161": "H159 0.74"}, "loewdin_charges_e": {"H159": 0.04, "H161": 0.04, "mean of all atoms": 0.04}, "homo_lumo_gap_eV": {"r²SCAN+rVV10": 10.91, "HSE06-D3(BJ)": 11.49}}]}, "structures": {"about": "Positions in Å of the reacting groups and the atoms that hold them, with the vacuum along +z. The slab is periodic in its plane, so two bonded atoms may be printed a cell apart. The minima and saddles are r²SCAN+rVV10's.", "the path's start": "Ge11 8.75 8.00 15.34; Ge12 11.25 8.00 15.33; Ge23 8.12 6.00 14.07; Ge27 8.12 10.00 14.07; H159 8.21 8.00 16.78; H161 7.93 7.94 19.22", "the path's end": "Ge11 8.75 8.00 15.37; Ge12 11.26 8.00 15.34; Ge23 8.11 6.01 14.08; Ge27 8.11 9.99 14.08; H159 6.95 7.94 18.21; H161 6.67 7.93 18.89"}, "run_times": ["relaxations with the learned potential PET-MAD and D3(BJ) (160 atoms): 31 s on 8 vCPUs (AMD EPYC).", "search for the step's paths with the learned potential PET-MAD and D3(BJ) (161 atoms): 1,506 s on 16 vCPUs (AMD EPYC).", "r²SCAN+rVV10 relaxation in our DFT code, with the learned potential PET-MAD choosing the steps (160 atoms): 91 s on 16 vCPUs (AMD EPYC).", "r²SCAN+rVV10 single point in our DFT code, with a search for lower electronic states, 4 runs (159 to 161 atoms): 205 to 526 s each on 16 vCPUs (AMD EPYC).", "r²SCAN+rVV10 relaxation of a molecule in our DFT code, with the learned potential PET-MAD choosing the steps, 2 runs (1 to 2 atoms): 35 to 37 s each on 8 vCPUs (AMD EPYC, Intel Xeon).", "r²SCAN+rVV10 single point of a molecule in our DFT code, with a search for lower electronic states, 2 runs (1 to 2 atoms): 34 to 42 s each on 8 vCPUs (AMD EPYC, Intel Xeon).", "a run of our DFT code that needed more memory, 4 runs (159 to 161 atoms): 299 to 2,712 s each on 16 vCPUs (AMD EPYC, Intel Xeon).", "r²SCAN+rVV10 search for saddles and their ends in our DFT code, with the learned potential PET-MAD choosing the steps (161 atoms): 3,127 s on 32 vCPUs (Intel Xeon).", "r²SCAN+rVV10 relaxation in our DFT code, with the learned potential PET-MAD choosing the steps (159 atoms): 250 s on 32 vCPUs (AMD EPYC).", "rev-vdW-DF2 single point of a molecule in our DFT code, with a search for lower electronic states, 2 runs (1 to 2 atoms): 10 to 13 s each on 8 vCPUs (AMD EPYC).", "RPBE single point of a molecule in our DFT code, with a search for lower electronic states, 2 runs (1 to 2 atoms): 5 to 7 s each on 8 vCPUs (AMD EPYC).", "HSE06-D3(BJ) single point of a molecule in our DFT code, with a search for lower electronic states, 2 runs (1 to 2 atoms): 8 to 9 s each on 8 vCPUs (AMD EPYC).", "rev-vdW-DF2 single point in our DFT code, with a search for lower electronic states (160 atoms): 126 s on 16 vCPUs (AMD EPYC).", "RPBE single point in our DFT code, with a search for lower electronic states (160 atoms): 119 s on 16 vCPUs (AMD EPYC).", "HSE06-D3(BJ) single point in our DFT code, with a search for lower electronic states (160 atoms): 37 s on one H100.", "rev-vdW-DF2 single points on 2 structures in our DFT code, with a search for lower electronic states (161 atoms): 1,775 s on 16 vCPUs (Intel Xeon).", "RPBE single points on 2 structures in our DFT code, with a search for lower electronic states (161 atoms): 529 s on 16 vCPUs (AMD EPYC).", "HSE06-D3(BJ) single points on 2 structures in our DFT code, with a search for lower electronic states (161 atoms): 83 s on one H100.", "r²SCAN+rVV10 force constants by finite differences in our DFT code, 2 runs (159 to 161 atoms): 1,212 to 2,856 s each on 32 vCPUs (AMD EPYC, Intel Xeon).", "r²SCAN+rVV10 force constants by finite differences in our DFT code, 2 runs (1 to 2 atoms): 19 to 24 s each on 8 vCPUs (AMD EPYC).", "r²SCAN+rVV10 force constants by finite differences in our DFT code (160 atoms): 711 s on 16 vCPUs (AMD EPYC).", "single points of a molecule or a capped cluster in HSE06-D3(BJ), ωB97M-V, r²SCAN+rVV10, in a triple-zeta basis, in our DFT code, 5 runs (1 to 15 atoms): 3 to 21 s each on 8 vCPUs (AMD EPYC).", "CCSD(T) of a molecule or a capped cluster in a triple-zeta basis, with MP2 in a quadruple-zeta one, in our DFT code, 3 runs (13 to 15 atoms): 151 to 261 s each on 16 vCPUs (AMD EPYC 9755, Intel Xeon).", "CCSD(T) of a molecule or a capped cluster in a triple-zeta basis, with MP2 in a quadruple-zeta one, in our DFT code, 2 runs (1 to 2 atoms): 2 to 4 s each on 8 vCPUs (AMD EPYC)."]}